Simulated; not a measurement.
{"formula": "In2VBr4", "space_group": "Pbam", "property": "relaxed structure and formation energy", "method": {"name": "r²SCAN+U+rVV10 (U = 1 eV on V)", "program": "dft", "known_error": "On oxides and halides with a U in our tests, it missed measured formation enthalpies by 0.03 eV per atom and volumes by 2% on average. Its competing phases and elements may have used any of our builds. Put on one zero, their energies agreed within 0.13 meV per atom in nine of ten, but about one magnetic run in fifty ended in another state."}, "notes": ["A learned potential took the relaxation's first steps, and DFT finished it. No distortion of lower symmetry was looked for, except any that an order of spins or orbitals brings, so the crystal may be unstable against one.", "The hull is built from a list of measured and predicted phases of these elements, in the same method. Most of those were relaxed by a learned potential and then loosely by DFT, which in a few left the potential's cell as it was.", "The energies of the metals with a U, and of O₂, F₂ and Cl₂, each have a shift that is fitted to measured formation enthalpies.", "A label such as Br1 counts that element's sites, in the structure's order.", "The formation energy is relative to fcc In, V's fitted energy and solid Br₂.", "Our list of phases has no other structure of this formula, so none was compared.", "In our tests on five chlorides and bromides, the gap in r²SCAN with a U was up to 1.5 eV too narrow.", "r²SCAN+U+rVV10 can choose the wrong magnetic order, or give one to a crystal that really has none."], "caution": "Some of these results are doubtful; see the notes after them.", "structure": {"cell": {"a": 8.9, "b": 11.84, "c": 3.951}, "sites": [["In", "4g", 0.0792, 0.3337, 0], ["V", "2b", 0, 0, 0.5], ["Br", "4g", 0.1734, 0.0775, 0], ["Br", "4h", 0.1441, 0.8064, 0.5]], "relaxed_in": "r²SCAN+U+rVV10 (U = 1 eV on V)", "before_relaxation": {"source": "a calculated one from the Alexandria database", "space_group": "Pbam", "cell": {"a": 9.024, "b": 12.163, "c": 4.036}, "sites": [["In", "4g", 0.0848, 0.3252, 0], ["V", "2b", 0, 0, 0.5], ["Br", "4g", 0.1702, 0.0712, 0], ["Br", "4h", 0.1375, 0.81, 0.5]]}}, "values": {"formation_energy_eV_per_atom": -0.918, "energy_above_hull_meV_per_atom": 23, "band_gap_eV": 0.94, "gap_is_direct": true, "least_direct_gap_eV": 0.94, "density_g_per_cm3": 4.79, "volume_Å3_per_atom": 29.74, "magnetic_order": "ferromagnetic", "kind_of_order_is_decided_in_this_method": false, "net_moment_μB_per_formula_unit": 3.0, "dimensions_of_bonding": 3, "is_polar": false, "nearest_neighbours_Å": {"V–Br": 2.63, "In–Br": 3.15}, "neighbours": {"In": "7 Br at 3.15 to 3.76 Å", "V": "6 Br (2 at 2.63 and 4 at 2.67 Å) [VBr₆ octahedron, angles 85 to 95°]", "Br1": "2 V at 2.67 Å (95° apart) and 3 In (1 at 3.15, 1 at 3.63 and 1 at 3.76 Å)", "Br2": "1 V at 2.63 Å and 4 In (2 at 3.17 and 2 at 3.26 Å)"}, "shortest_distances_of_other_pairs_Å": {"In–In": 3.95, "V–V": 3.95}, "lowest_mixture_of_other_formulas": [{"formula": "InBr", "space_group": "Cmcm", "share_of_atoms": 0.571, "formation_energy_eV_per_atom": -0.741, "structure_is_from": "the Materials Project"}, {"formula": "VBr2", "space_group": "P-3m1", "share_of_atoms": 0.429, "formation_energy_eV_per_atom": -1.209, "structure_is_from": "the Materials Project"}], "energy_above_that_mixture_meV_per_atom": 23}, "notes_on_the_results": {"notes": ["Another state ties with parallel spins, which are shown by convention.", "Through its 7 Br, In shares faces with 2 In, edges with 3 In and 4 V, and corners with 6 In and 2 V. Through its 6 Br, V shares edges with 8 In and 2 V, and corners with 4 In.", "The magnetic order is undecided, since the lowest states are too close to rank with confidence.", "The gap depends on the order: in r²SCAN+U+rVV10 and on the same k-points, another state, with opposed spins and no net moment, has a gap that is 0.16 eV wider.", "Occupations of the d shells' natural orbitals, out of 1 for each spin, with U = 1 eV on V: V, majority 0.99 × 3, 0.18, 0.16 and minority 0.13, 0.12, 0.03 × 3.", "The band gap is direct, at the zone-boundary point k = (0, 0, 0.5). Both edges of the gap belong to the majority spin. Here k is in the reciprocal axes of the conventional cell."]}, "run_times": {"relaxation_and_ground_state": ["The learned potential PET-OMat, first guess at the structure, which DFT may not use (14 atoms): 7 s on 4 vCPUs (Intel Xeon).", "r²SCAN+U+rVV10 single point, 8 runs: from 17 s (14 atoms, 16 k-points, spin-polarised, light settings) to 36 s (14 atoms, 24 k-points, spin-polarised) on 4 vCPUs (Intel Xeon), summing to 3.4 min.", "r²SCAN+U+rVV10 single point, 3 runs (spin-polarised, light settings): from 6 s (28 atoms, 12 k-points) to 25 s (56 atoms, 4 k-points) on 16 vCPUs, summing to 41 s.", "r²SCAN+U+rVV10 relaxation, 4 runs (spin-polarised): from 21 s (14 atoms, 24 k-points, 9 steps) to 47 s (28 atoms, 56 k-points, 2 steps) on 16 vCPUs (Intel Xeon), summing to 1.9 min.", "r²SCAN+U+rVV10 single point with band energies, 2 runs (14 atoms, 112 k-points, spin-polarised): 13 s (bands at 4 k-points) and 26 s (bands at 68 k-points) on 16 vCPUs (Intel Xeon).", "Together these used 66 vCPU-minutes."]}}